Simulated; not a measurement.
{"formula": "Hf3NiPd3As4", "space_group": "Pm", "property": "relaxed structure and formation energy", "method": {"name": "r²SCAN", "program": "dft", "known_error": "On compounds other than oxides and halides in our tests, it missed measured formation enthalpies by 0.06 eV per atom and volumes by 1.6% on average. Its competing phases and elements may have used any of our builds. Put on one zero, their energies agreed within 0.13 meV per atom in nine of ten, but about one magnetic run in fifty ended in another state."}, "notes": ["A learned potential took the relaxation's first steps, and DFT finished it. No distortion of lower symmetry was looked for, except any that an order of spins or orbitals brings, so the crystal may be unstable against one.", "The values with spin–orbit coupling rest on a further run, with no atom moved. All the others leave it out.", "The hull is built from a list of measured and predicted phases of these elements, in the same method. Most of those were relaxed by a learned potential and then loosely by DFT, which in a few left the potential's cell as it was.", "In our tests the cohesive energies of 22 transition metals missed by 0.4 eV per atom on average, and a compound carries its elements' errors in proportion.", "The states at the Fermi level are averaged over about 0.1 eV.", "A label such as Hf1 counts that element's sites, in the structure's order.", "Our list of phases has no other structure of this formula, so none was compared."], "values": {"formation_energy_eV_per_atom": -0.824, "energy_above_hull_meV_per_atom": 13, "cohesive_energy_eV_per_atom": 5.14, "band_gap_eV": 0.0, "states_at_fermi_level_per_eV_per_atom": 0.08, "unenhanced_sommerfeld_coefficient_mJ_per_K2_per_mol_of_atoms": 0.18, "density_g_per_cm3": 10.48, "volume_Å3_per_atom": 17.48, "magnetic_order": "none", "formation_energy_with_spin_orbit_eV_per_atom": -0.821, "band_gap_with_spin_orbit_eV": 0.0, "states_at_fermi_level_with_spin_orbit_per_eV_per_atom": 0.08, "dimensions_of_bonding": 3, "is_polar": true, "nearest_neighbours_Å": {"Ni–As": 2.41, "Pd–As": 2.49, "Hf–As": 2.58}, "neighbours": {"Hf1": "5 As (1 at 2.58, 2 at 2.70 and 2 at 2.77 Å), 4 Pd (2 at 3.01, 1 at 3.02 and 1 at 3.27 Å), 2 Ni at 3.07 Å and 2 Hf at 3.39 and 3.45 Å", "Hf2": "5 As (2 at 2.71, 1 at 2.77 and 2 at 2.82 Å), 4 Pd (1 at 2.86, 2 at 2.98 and 1 at 3.22 Å), 2 Ni at 2.94 Å and 4 Hf (1 at 3.39, 1 at 3.45 and 2 at 3.51 Å) [1 more As at 3.78 Å]", "Hf3": "5 As (2 at 2.74, 1 at 2.84 and 2 at 2.87 Å), 1 Ni at 2.85 Å, 5 Pd (2 at 2.91, 2 at 2.95 and 1 at 3.18 Å) and 2 Hf at 3.51 Å [1 more As at 3.77 Å]", "Ni": "4 As (1 at 2.41, 2 at 2.49 and 1 at 2.59 Å), 2 Pd at 2.71 Å and 5 Hf (1 at 2.85, 2 at 2.94 and 2 at 3.07 Å) [NiAs₄ tetrahedron, angles 98 to 116°]", "Pd1": "4 As (1 at 2.49, 2 at 2.51 and 1 at 2.59 Å), 2 Ni at 2.71 Å and 4 Hf (1 at 2.86, 2 at 2.91 and 1 at 3.27 Å) [PdAs₄ tetrahedron, angles 100 to 115°]", "Pd2": "4 As (1 at 2.49, 2 at 2.59 and 1 at 2.69 Å), 2 Pd at 2.92 Å and 4 Hf (2 at 2.95, 1 at 3.02 and 1 at 3.22 Å) [PdAs₄ tetrahedron, angles 92 to 122°]", "Pd3": "4 As (2 at 2.50, 1 at 2.54 and 1 at 2.73 Å), 2 Pd at 2.92 Å and 5 Hf (2 at 2.98, 2 at 3.01 and 1 at 3.18 Å) [PdAs₄ tetrahedron, angles 91 to 119°]", "As1": "4 Pd (1 at 2.49, 2 at 2.50 and 1 at 2.69 Å) and 3 Hf (2 at 2.74 and 1 at 2.77 Å)", "As2": "2 Ni at 2.49 Å, 2 Pd at 2.49 and 2.59 Å and 3 Hf (1 at 2.58 and 2 at 2.87 Å)", "As3": "3 Pd (2 at 2.51 and 1 at 2.54 Å), 1 Ni at 2.59 Å and 4 Hf (2 at 2.70 and 2 at 2.82 Å)", "As4": "1 Ni at 2.41 Å, 3 Pd (2 at 2.59 and 1 at 2.73 Å) and 5 Hf (2 at 2.71, 2 at 2.77 and 1 at 2.84 Å)"}, "shortest_distances_of_other_pairs_Å": {"Ni–Ni": 3.86}, "lowest_mixture_of_other_formulas": [{"formula": "Hf3Pd4As4", "space_group": "Pm", "share_of_atoms": 0.645, "formation_energy_eV_per_atom": -0.847, "structure_is_from": "OQMD"}, {"formula": "Hf3Ni3As4", "space_group": "I-43d", "share_of_atoms": 0.299, "formation_energy_eV_per_atom": -0.851, "structure_is_from": "Alexandria"}, {"formula": "HfPd5As", "space_group": "P4/mmm", "share_of_atoms": 0.05, "formation_energy_eV_per_atom": -0.684, "structure_is_from": "Alexandria"}, {"formula": "NiPd2As2", "space_group": "Ibam", "share_of_atoms": 0.006, "formation_energy_eV_per_atom": -0.381, "structure_is_by_analogy": true}], "energy_above_that_mixture_meV_per_atom": 13}, "structure": {"cell": {"a": 6.555, "b": 3.865, "c": 7.588, "beta": 89.95}, "sites": [["Hf", "1a", 0, 0, 0], ["Hf", "1a", 0.4948, 0, 0.1273], ["Hf", "1b", 0.575, 0.5, 0.5077], ["Ni", "1b", 0.6666, 0.5, 0.8751], ["Pd", "1a", 0.4121, 0, 0.757], ["Pd", "1a", 0.8849, 0, 0.3851], ["Pd", "1b", 0.1843, 0.5, 0.2586], ["As", "1a", 0.2883, 0, 0.4465], ["As", "1a", 0.8027, 0, 0.7053], ["As", "1b", 0.2776, 0.5, 0.9331], ["As", "1b", 0.779, 0.5, 0.1776]], "relaxed_in": "r²SCAN", "before_relaxation": {"source": "a calculated one from the Open Quantum Materials Database", "space_group": "Pm", "cell": {"a": 6.575, "b": 3.894, "c": 7.658, "beta": 90.14}, "sites": [["Hf", "1a", 0, 0, 0], ["Hf", "1a", 0.4949, 0, 0.1262], ["Hf", "1b", 0.5757, 0.5, 0.505], ["Ni", "1b", 0.6684, 0.5, 0.874], ["Pd", "1a", 0.4126, 0, 0.7551], ["Pd", "1a", 0.8852, 0, 0.3838], ["Pd", "1b", 0.1856, 0.5, 0.257], ["As", "1a", 0.2881, 0, 0.4454], ["As", "1a", 0.8052, 0, 0.7034], ["As", "1b", 0.2771, 0.5, 0.9305], ["As", "1b", 0.7797, 0.5, 0.1769]]}}, "notes_on_the_results": {"notes": ["Through its 5 As, Hf1 shares edges with 4 Hf, 2 Ni and 4 Pd, and corners with 8 Hf (Hf–As–Hf 133 to 142°), 2 Ni and 6 Pd. Through its 5 As, Hf2 shares edges with 6 Hf, 2 Ni and 4 Pd, and corners with 4 Hf (Hf–As–Hf 137 to 142°) and 8 Pd. Through its 5 As, Hf3 shares edges with 4 Hf, 1 Ni and 5 Pd, and corners with 4 Hf (Hf–As–Hf 133 to 136°), 3 Ni and 5 Pd. Through its 4 As, Ni shares edges with 5 Hf and 2 Pd, and corners with 5 Hf, 2 Ni (Ni–As–Ni 102°) and 6 Pd. Through its 4 As, Pd1 shares edges with 4 Hf and 2 Ni, and corners with 6 Hf and 8 Pd (Pd–As–Pd 101 to 129°). Through its 4 As, Pd2 shares edges with 4 Hf and 2 Pd, and corners with 8 Hf, 4 Ni and 4 Pd (Pd–As–Pd 97 to 119°). Through its 4 As, Pd3 shares edges with 5 Hf and 2 Pd, and corners with 5 Hf, 2 Ni and 6 Pd (Pd–As–Pd 101 to 129°).", "The formation energy is relative to hcp Hf, ferromagnetic fcc Ni, fcc Pd (ferromagnetic in r²SCAN, unlike the real metal; the moments lower that metal by about 10 meV per Pd atom) and black As (not its usual form).", "No lower state came from starting with parallel or opposed spins.", "It has no gap, as the valence and conduction bands overlap, by at least 0.31 eV.", "With spin–orbit coupling it has no gap, as the valence and conduction bands overlap by at least 0.26 eV. Without it there is none, as they overlap by at least 0.31 eV. The two overlaps come from different k-points, so a change in them needn't all be the coupling's."]}, "run_times": {"relaxation_and_ground_state": ["The learned potential PET-OMat, first guess at the structure, which DFT may not use (11 atoms): 9 s on 4 vCPUs (AMD EPYC).", "r²SCAN single point, 4 runs (11 atoms): from 32 s (168 k-points, light settings) to 39 s (54 k-points, spin-polarised) on 4 vCPUs (AMD EPYC), summing to 2.4 min.", "r²SCAN single point, 8 runs: from 19 s (11 atoms, 168 k-points, spin-polarised, light settings) to 77 s (22 atoms, 96 k-points, spin-polarised, light settings) on 16 vCPUs (AMD EPYC), summing to 5.3 min.", "r²SCAN relaxation (11 atoms, 200 k-points, 6 steps): 26 s on 16 vCPUs (AMD EPYC).", "r²SCAN single point with band energies, 3 runs (11 atoms, 240 k-points): from 16 s (bands at 34 k-points) to 92 s (bands at 1,080 k-points) on 16 vCPUs (AMD EPYC), summing to 2.5 min.", "r²SCAN single point with band energies (11 atoms, 240 k-points, bands at 10 k-points): 42 s on 4 vCPUs (AMD EPYC).", "r²SCAN single point with density of states (11 atoms, 96 k-points, 768-point k-mesh for the density of states): 25 s on 16 vCPUs (AMD EPYC).", "r²SCAN+SOC single point with density of states (11 atoms, 96 k-points, 768-point k-mesh for the density of states): 1.9 min on 16 vCPUs (AMD EPYC).", "r²SCAN+SOC single point with band energies (11 atoms, 96 k-points, bands at 15 k-points): 44 s on 16 vCPUs (AMD EPYC).", "Together these used 3.2 vCPU-hours."]}}